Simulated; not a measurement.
{"formula": "Ni3V2O8", "space_group": "Cmce", "property": "quasiparticle band gap", "method": {"name": "G₀W₀ from r²SCAN, without phonons or spin–orbit coupling, but for the values that name the coupling", "program": "VASP 6.6.1", "known_error": "In our tests on 16 magnetic insulators of 3d metals, G₀W₀ from r²SCAN missed the measured gap, mostly an optical one, by 0.35 eV on average and by 1.1 at worst, and was usually too narrow."}, "notes": ["The d orbitals of Ni are filled as in the ground state, but neither r²SCAN nor G₀W₀ has a U.", "Excitations within a partly filled d shell can absorb light far below this gap.", "VASP gives the quasiparticle levels, in the ground state's magnetic order, and our own scripts extrapolate them in k-points and basis and interpolate them between k-points.", "Coordinates of k are in the reciprocal axes of the conventional cell.", "The remaining notes are on the crystal's structure and ground state.", "r²SCAN+U can choose the wrong magnetic order, or give one to a crystal that really has none."], "caution": "Some of these results are doubtful; see the notes after them.", "values": {"band_gap_eV": 3.27, "gap_type": "direct, or nearly so", "valence_top_at": "zone-boundary point k = (0, 0, 0.5)", "conduction_bottom_at": "zone-boundary point k = (0, 0, 0.5)", "least_direct_gap_eV": 3.27, "numerical_error_eV": 0.11, "band_gap_with_spin_orbit_eV": 3.27, "band_gap_in_r²SCAN_eV": 2.11, "distance_between_the_two_spins'_valence_tops_eV": 0.0, "distance_between_the_two_spins'_conduction_bottoms_eV": 0.13, "quasiparticle_weight_at_valence_top": 0.68, "quasiparticle_weight_at_conduction_bottom": 0.68}, "measured": ["Measured: band gap 2.35 eV (Kagome staircase, commensurate antiferromagnetic state, single crystal, 1.6 K, optical absorption).", "Measured: band gap 2.29 eV (Kagome staircase, single crystal, 300 K, optical absorption)."], "structure": {"cell": {"a": 5.92, "b": 11.402, "c": 8.238}, "sites": [["Ni", "4a", 0, 0, 0], ["Ni", "8e", 0.25, 0.1304, 0.25], ["V", "8f", 0, 0.124, 0.6188], ["O", "8f", 0, -0.0004, 0.2459], ["O", "8f", 0, 0.2489, 0.2298], ["O", "16g", 0.2338, 0.1187, 0.4992]], "relaxed_in": "r²SCAN+U (U = 2.4 eV on Ni and 1 eV on V)", "starting_structure": "a measured one from the Crystallography Open Database"}, "ground_state": {"method": "r²SCAN+U", "program": "our DFT code", "energy_above_hull_meV_per_atom": 0, "band_gap_eV": 2.83, "magnetic_order": "ferrimagnetic", "kind_of_order_is_decided_in_this_method": false}, "notes_on_the_results": {"notes": ["Both edges belong to the minority spin.", "Other k-points, in another valley or along a flat band, lie so near an edge in energy that whether the gap is direct is too close to tell.", "The two spins' valence tops are level, and the conduction bottom of the minority spin lies 0.13 eV below the other spin's. So either spin may have the valence top, whichever is named here. The two bottoms lie 0.03 eV apart in r²SCAN+U and 0.18 eV apart in r²SCAN.", "By their charge within the atoms' spheres, the states at the top are 56% Ni d and 30% O p, and those at the bottom 46% Ni d and 40% V d. Those at the other spin's bottom are 49% V d and 29% Ni d. In these runs r²SCAN's own gap is 2.11 eV, and these two states lie 2.23 eV apart in it. The electrons' permittivity ε∞, in the RPA on r²SCAN's orbitals, is 5.5 on the finest mesh. The quasiparticles' weights Z are 0.68 at the top and 0.68 at the bottom.", "Convergence: meshes of 3 and 8 k-points, with the screening and the empty bands cut off at 100 eV, put the two edge states 3.86 eV apart. Extrapolating the mesh changes that by 0.00 eV, and extrapolating the basis by −0.58 eV. These steps are numerical, and only their sum is G₀W₀'s gap. The basis's effect was found on a coarse mesh, with cutoffs of up to 320 eV, and carried to these states by a fit on their orbitals. The gap's numerical error is about ±0.11 eV, mostly from the basis. The error of the conduction bottoms' distance is about ±0.13 eV.", "With spin–orbit coupling and the spins along c, the gap is 3.27 eV and the two spins' conduction bottoms lie 0.13 eV apart. The shifts are those of like states in self-consistent r²SCAN+U, at the edges' k-points and others near them in energy. That run has a U of 4 eV, starts from the collinear filling of the d orbitals, and tries no other.", "The remaining notes are on the crystal's structure and ground state.", "The magnetic order is undecided, since the lowest states are too close to rank with confidence.", "The gap depends on the order: in r²SCAN+U and on the same k-points, another state, with opposed spins and no net moment, has a gap that is 0.07 eV wider."]}, "run_times": {"this_property": ["Our DFT code, r²SCAN+U single point with band energies (26 atoms, 160 k-points, bands at 1 k-point, spin-polarised): 28 s on 16 vCPUs (AMD EPYC)."]}}